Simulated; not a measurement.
{"material": "amorphous SiO₂/largely crystalline HfO₂ with an oxide layer of Mo", "family": "dipole layers between amorphous silica and largely crystalline hafnia", "design": {"dopant": "Mo", "codopant": null, "share": 50}, "added_cations_1e14_per_cm2": {"Mo": 7.26}, "method": "Learned potentials made this structure. NEP89 quenched the two films, and PET-MAD relaxed them, and then, with every mass set to 25 u, melted the middle of the stack at 5000 K, held it at 3200 K for 4.5 ps, cooled it to 1400 K in 9 ps and then to 100 K, and relaxed it. r²SCAN at 500 eV (PAW, Γ point, dipole correction) then relaxed it for up to 12 steps, towards 0.12 eV/Å. Atoms tagged 0 stayed where the potentials put them, and those tagged 2 moved as one body. The undoped stacks' and crystalline oxides' values were calculated beforehand in the DFT code, with the same PAW files. A threshold shift is the vacuum step of a blank, which is the same stack with a layer of HfO₂, less this stack's.", "check_against_measurements": "This method missed its check: for six elements, differences between mean shifts were 0.32 V off, where 0.25 was allowed and predicting no change gives 0.44. That supports a large change's direction, and not its size. The other quantities are unchecked. No measured shift was compared for Mo.", "limits": "There is no silicon channel, gate metal or fixed charge, and the layer was put at the interface by hand. The potentials have no explicit long-range electrostatics. PET-MAD's energies favour large dipoles more than r²SCAN's do, so it probably exaggerates differences between layers. The slab's free faces can set its gap. The melt's height is fixed by an assumed volume for each oxide, which the added thickness mostly repeats.", "note": "This is one small glass. Its step scatters from glass to glass by 0.6 to 1.2 V, depending on the layer, so only the mean of many is a prediction. A state's shares are as the DFT code divides it among the atoms, and another division would give other shares.", "zero_of_the_shifts": "The blank only adds HfO₂ to HfO₂, which should shift nothing, yet its vacuum step lies 0.26 ± 0.05 V from that of the stack with no layer, for an unknown cause. So the zero of these shifts is unsure by about that much, and those from the blank were mostly more negative than the measured ones. This layer's mean shift is negative from the blank and positive from the stack with no layer, so the calculation doesn't show which way it moves a threshold.", "threshold_shift_of_all_cells_V": {"mean": -0.252, "standard_error": 0.083, "cells": 124, "mean_from_the_stack_with_no_layer": 0.008}, "r2SCAN": {"vacuum_step_hafnia_less_silica_eV": -0.867, "slab_gap_eV": 2.338, "highest_filled_state_shares": {"Si": 0.0, "O": 0.96, "Hf": 0.03, "Mo": 0.01}, "lowest_empty_state_shares": {"Si": 0.02, "O": 0.4, "Hf": 0.0, "Mo": 0.57}, "threshold_shift_V": -1.155, "largest_force_left_eV_per_angstrom": 0.967, "dopants": {"Mo": {"effective_coordination_number": 3.82, "oxygen_bond_angstrom": 1.78, "share_of_its_oxygens_on_Si": 0.34, "share_of_its_oxygens_on_Hf": 0.25}}, "Si_O_Si_bridges": 41, "oxygens_on_one_Si": 14, "O_O_bonds": 0}, "structure_from_the_learned_potentials": {"cell_angstrom": [10.5, 10.5, 31.0], "elements": "Si O Si O Si O Si Si O O O Si O Si O O O Si O O O O Si O Si O O O O Si O O O O O O Si Si Si Si Si O O O O O Si O O O O O O O O O Si O O O Si Si O O O Si O Si O O Si Si O O Hf Hf O O Hf O Hf O O O O Hf Hf O Hf O Hf O O Hf O O O O O Hf O Hf O O O O Hf O O O O Hf O O Hf O O Hf Hf O O Hf O Hf Hf O Hf O O O Hf O O O Hf O O O O O O Hf Hf O O O Mo Mo O Mo O Mo Mo Mo O Mo O O O O Mo O O O O O O O O O O O O O O O", "tags": "01010000111111011111110110011001001011101000011110000010000101001101001012122112212112211222111221112121111122121111221112221212122122122212122211111111111111111111111111111111", "positions_angstrom": [[3.743, 9.258, 7.359], [5.245, 3.248, 11.002], [0.996, 9.025, 6.518], [3.699, 1.143, 10.566], [5.669, 6.847, 7.525], [3.729, 0.395, 7.573], [1.188, 6.043, 6.198], [9.689, 3.949, 5.967], [4.416, 9.314, 11.624], [1.198, 7.413, 10.24], [6.291, 2.886, 13.323], [8.62, 0.293, 9.067], [6.927, 9.117, 15.58], [1.318, 4.083, 11.035], [6.398, 7.084, 8.95], [9.295, 8.195, 14.847], [10.159, 7.104, 12.528], [6.54, 2.653, 11.732], [0.218, 4.537, 9.951], [8.339, 9.097, 8.794], [6.116, 3.596, 15.762], [0.354, 3.096, 11.907], [3.985, 4.706, 6.32], [7.985, 3.25, 11.178], [9.254, 3.207, 12.235], [5.349, 4.508, 5.394], [6.988, 3.467, 7.228], [8.98, 0.282, 10.66], [1.615, 3.454, 19.765], [10.188, 5.199, 8.633], [9.614, 4.097, 7.594], [1.918, 7.882, 12.842], [8.946, 6.193, 8.917], [3.477, 3.138, 6.558], [2.929, 0.06, 12.957], [4.702, 2.614, 8.64], [3.147, 10.358, 11.336], [4.316, 9.685, 13.242], [4.043, 2.64, 10.128], [4.295, 1.884, 7.255], [8.215, 0.533, 12.096], [2.595, 9.152, 6.21], [4.532, 5.652, 7.57], [8.241, 4.316, 5.262], [0.747, 9.041, 8.128], [2.65, 3.471, 10.353], [1.132, 6.928, 11.802], [8.158, 7.51, 10.918], [1.698, 5.413, 11.866], [8.18, 1.117, 6.223], [0.695, 7.567, 5.851], [9.844, 1.242, 8.233], [0.072, 10.287, 6.03], [0.232, 5.026, 5.381], [1.836, 9.873, 10.522], [2.716, 5.594, 5.795], [6.854, 4.629, 6.076], [5.634, 1.477, 6.443], [7.288, 1.22, 8.634], [5.364, 0.292, 13.8], [9.772, 1.103, 6.581], [8.904, 2.307, 18.788], [5.046, 8.304, 7.023], [3.22, 8.6, 8.752], [6.743, 1.038, 11.606], [7.979, 7.514, 9.279], [6.85, 6.189, 6.586], [1.723, 8.708, 9.4], [0.929, 5.877, 7.809], [10.278, 2.436, 5.783], [7.871, 8.746, 14.355], [7.044, 1.832, 7.138], [6.504, 1.055, 15.993], [3.146, 3.035, 23.726], [5.722, 1.389, 20.432], [1.898, 6.526, 25.312], [6.001, 4.781, 25.736], [1.343, 7.672, 15.573], [3.159, 9.965, 21.583], [0.751, 4.777, 25.738], [1.898, 3.029, 25.312], [4.282, 1.333, 22.109], [8.396, 3.028, 23.726], [6.577, 3.395, 20.751], [4.218, 2.842, 20.076], [9.81, 8.277, 24.208], [7.148, 3.029, 25.313], [4.355, 8.145, 22.011], [2.926, 3.017, 21.649], [0.754, 8.277, 25.732], [4.56, 8.281, 24.208], [5.675, 10.03, 23.922], [4.248, 4.721, 21.989], [5.287, 4.73, 19.909], [4.167, 6.41, 20.034], [0.753, 1.279, 25.735], [8.395, 6.532, 23.726], [9.635, 1.377, 22.116], [9.569, 6.622, 20.139], [5.445, 8.057, 20.11], [3.194, 4.782, 25.684], [8.215, 6.831, 21.588], [0.424, 6.525, 23.922], [2.76, 9.723, 16.528], [7.009, 1.084, 21.974], [1.837, 8.254, 21.821], [8.546, 10.209, 21.515], [9.59, 8.376, 22.074], [0.426, 3.029, 23.922], [3.144, 10.028, 23.724], [10.26, 1.682, 18.269], [9.811, 4.777, 24.209], [1.628, 4.686, 21.994], [6.526, 6.248, 20.775], [1.082, 0.889, 19.542], [4.824, 10.028, 20.412], [8.445, 1.282, 25.684], [1.897, 10.027, 25.309], [0.56, 8.233, 20.242], [1.861, 1.273, 21.359], [0.68, 9.976, 14.199], [9.811, 1.28, 24.208], [6.002, 1.279, 25.738], [7.146, 6.53, 25.311], [8.278, 2.837, 21.626], [3.195, 8.279, 25.683], [2.921, 6.447, 21.63], [3.194, 1.281, 25.677], [7.243, 8.657, 21.068], [8.442, 4.78, 25.681], [4.56, 4.78, 24.209], [9.272, 4.798, 22.05], [8.446, 8.28, 25.684], [8.394, 10.031, 23.727], [0.232, 4.915, 20.54], [5.674, 3.03, 23.924], [3.145, 6.53, 23.726], [6.003, 8.282, 25.735], [9.34, 3.506, 19.869], [0.422, 10.028, 23.922], [5.989, 0.715, 18.447], [4.562, 1.279, 24.206], [7.148, 10.03, 25.313], [5.674, 6.531, 23.921], [3.43, 6.743, 16.412], [7.286, 7.341, 13.606], [6.838, 10.027, 17.363], [7.208, 4.486, 16.846], [4.473, 8.36, 14.163], [8.099, 6.311, 12.344], [6.76, 5.499, 11.779], [2.609, 3.328, 18.147], [2.578, 8.257, 17.345], [4.62, 6.692, 15.057], [3.946, 2.14, 15.229], [0.558, 8.313, 14.183], [9.032, 4.734, 12.894], [6.587, 5.232, 18.364], [6.437, 8.562, 18.333], [2.567, 1.53, 18.147], [5.547, 1.904, 14.779], [7.958, 2.96, 17.652], [2.105, 9.72, 19.831], [8.542, 5.23, 16.131], [1.581, 3.944, 16.972], [8.086, 9.779, 13.11], [4.199, 5.432, 14.03], [8.972, 1.743, 12.928], [4.103, 4.303, 18.08], [8.468, 10.243, 17.663], [1.555, 6.364, 20.088], [3.864, 8.316, 18.525], [10.064, 10.038, 20.11], [0.976, 8.165, 18.179], [6.096, 6.238, 15.849], [8.068, 1.391, 19.878]]}, "structure_after_r2SCAN": {"cell_angstrom": [10.5, 10.5, 31.0], "elements": "Si O Si O Si O Si Si O O O Si O Si O O O Si O O O O Si O Si O O O O Si O O O O O O Si Si Si Si Si O O O O O Si O O O O O O O O O Si O O O Si Si O O O Si O Si O O Si Si O O Hf Hf O O Hf O Hf O O O O Hf Hf O Hf O Hf O O Hf O O O O O Hf O Hf O O O O Hf O O O O Hf O O Hf O O Hf Hf O O Hf O Hf Hf O Hf O O O Hf O O O Hf O O O O O O Hf Hf O O O Mo Mo O Mo O Mo Mo Mo O Mo O O O O Mo O O O O O O O O O O O O O O O", "tags": "01010000111111011111110110011001001011101000011110000010000101001101001012122112212112211222111221112121111122121111221112221212122122122212122211111111111111111111111111111111", "positions_angstrom": [[3.743, 9.258, 7.359], [5.355, 3.414, 10.905], [0.996, 9.025, 6.518], [3.587, 1.396, 10.693], [5.669, 6.847, 7.525], [3.729, 0.395, 7.573], [1.188, 6.043, 6.198], [9.689, 3.949, 5.967], [4.704, 9.731, 11.649], [1.201, 7.492, 10.248], [6.398, 3.228, 13.244], [8.62, 0.301, 9.065], [7.237, 9.413, 15.612], [1.39, 4.203, 11.03], [6.398, 7.084, 8.95], [9.584, 8.518, 14.836], [10.202, 7.259, 12.504], [6.65, 2.883, 11.685], [0.251, 4.604, 9.965], [8.337, 9.113, 8.795], [7.095, 3.988, 15.53], [0.469, 3.157, 11.878], [3.985, 4.706, 6.32], [8.118, 3.42, 11.12], [9.372, 3.336, 12.203], [5.349, 4.508, 5.394], [6.988, 3.467, 7.228], [8.994, 0.352, 10.645], [2.606, 3.956, 19.606], [10.188, 5.199, 8.633], [9.614, 4.097, 7.594], [2.029, 7.995, 12.79], [8.946, 6.193, 8.917], [3.477, 3.138, 6.558], [3.051, 0.137, 13.038], [4.702, 2.614, 8.64], [3.253, 10.503, 11.4], [4.6, 10.087, 13.288], [4.087, 2.799, 10.13], [4.295, 1.884, 7.255], [8.273, 0.692, 12.078], [2.595, 9.152, 6.21], [4.532, 5.652, 7.57], [8.241, 4.316, 5.262], [0.747, 9.041, 8.128], [2.748, 3.723, 10.3], [1.168, 7.036, 11.819], [8.186, 7.555, 10.918], [1.711, 5.519, 11.902], [8.18, 1.117, 6.223], [0.695, 7.567, 5.851], [9.844, 1.242, 8.233], [0.072, 10.287, 6.03], [0.232, 5.026, 5.381], [1.995, 9.916, 10.548], [2.716, 5.594, 5.795], [6.854, 4.629, 6.076], [5.634, 1.477, 6.443], [7.288, 1.22, 8.634], [5.371, 0.86, 13.953], [9.772, 1.103, 6.581], [9.826, 2.811, 18.646], [5.046, 8.304, 7.023], [3.22, 8.6, 8.752], [6.815, 1.257, 11.622], [7.985, 7.521, 9.289], [6.85, 6.189, 6.586], [1.75, 8.768, 9.42], [0.929, 5.877, 7.809], [10.278, 2.436, 5.783], [8.119, 8.954, 14.365], [7.044, 1.832, 7.138], [7.228, 1.43, 15.762], [4.125, 3.534, 23.629], [6.678, 1.895, 20.331], [2.876, 7.026, 25.215], [6.979, 5.281, 25.639], [1.759, 8.76, 15.419], [4.113, 10.48, 21.484], [1.73, 5.277, 25.642], [2.877, 3.528, 25.215], [5.259, 1.84, 22.008], [9.374, 3.528, 23.629], [7.52, 3.893, 20.699], [5.184, 3.328, 19.959], [10.788, 8.776, 24.111], [8.126, 3.529, 25.216], [5.32, 8.654, 21.935], [3.898, 3.513, 21.541], [1.732, 8.777, 25.636], [5.539, 8.78, 24.111], [6.653, 10.53, 23.826], [5.215, 5.223, 21.88], [6.235, 5.231, 19.843], [5.141, 6.945, 19.944], [1.731, 1.779, 25.638], [9.373, 7.032, 23.629], [10.6, 1.872, 21.995], [10.533, 7.104, 20.04], [6.44, 8.551, 20.098], [4.172, 5.282, 25.587], [9.206, 7.296, 21.501], [1.402, 7.025, 23.826], [3.651, 10.301, 16.368], [7.985, 1.574, 21.864], [2.811, 8.76, 21.748], [9.5, 10.691, 21.442], [10.575, 8.855, 21.979], [1.404, 3.529, 23.825], [4.123, 10.528, 23.628], [11.167, 2.127, 18.163], [10.789, 5.277, 24.112], [2.596, 5.174, 21.87], [7.5, 6.731, 20.711], [1.989, 1.401, 19.48], [5.783, 10.518, 20.316], [9.423, 1.782, 25.587], [2.875, 10.527, 25.212], [1.507, 8.731, 20.183], [2.825, 1.785, 21.287], [0.568, 10.375, 13.566], [10.789, 1.779, 24.111], [6.981, 1.779, 25.641], [8.125, 7.029, 25.214], [9.244, 3.335, 21.52], [4.173, 8.779, 25.586], [3.882, 6.957, 21.535], [4.173, 1.78, 25.58], [8.209, 9.128, 21.042], [9.42, 5.28, 25.584], [5.539, 5.28, 24.112], [10.259, 5.287, 21.94], [9.424, 8.779, 25.587], [9.373, 10.53, 23.63], [1.217, 5.399, 20.406], [6.652, 3.529, 23.827], [4.124, 7.029, 23.629], [6.982, 8.782, 25.638], [10.299, 3.983, 19.75], [1.4, 10.528, 23.825], [6.828, 1.227, 18.298], [5.541, 1.779, 24.11], [8.127, 10.529, 25.216], [6.652, 7.031, 23.824], [3.861, 7.293, 16.147], [7.492, 7.501, 13.744], [7.6, 10.47, 17.265], [8.028, 4.96, 16.715], [5.013, 8.739, 14.079], [8.249, 6.44, 12.416], [6.877, 5.609, 11.951], [3.604, 3.741, 17.97], [3.406, 8.855, 17.212], [5.281, 7.101, 15.032], [4.735, 2.842, 15.941], [0.774, 8.799, 14.039], [9.196, 4.848, 12.885], [7.558, 5.623, 18.322], [7.423, 9.054, 18.35], [3.484, 1.94, 18.155], [6.038, 2.368, 14.9], [8.936, 3.481, 17.473], [3.031, 10.227, 19.767], [9.25, 5.846, 15.966], [2.513, 4.372, 16.857], [8.118, 9.928, 13.068], [4.909, 5.812, 14.036], [9.028, 1.896, 12.907], [5.018, 4.844, 18.005], [9.245, 10.747, 17.289], [2.517, 6.886, 20.0], [4.759, 8.807, 18.293], [10.98, 10.52, 20.02], [1.842, 8.733, 18.101], [6.588, 6.564, 16.061], [8.956, 1.907, 19.72]]}, "run_times": ["melt and quench of 2 cells with the learned potential PET-MAD, 64 runs (176 atoms): 2,245 to 7,920 s each on 4 vCPUs (AMD EPYC, Intel Xeon).", "r²SCAN relaxation, 128 runs (176 atoms): 134 to 1,519 s each on 16 vCPUs (AMD EPYC, Intel Xeon).", "HSE06 single point, 4 runs (176 atoms): 613 to 1,022 s each on 16 vCPUs (AMD EPYC, Intel Xeon)."]}